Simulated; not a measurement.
{"formula": "ScMn2Pt9", "space_group": "P4/mmm", "property": "magnetic moments under pressure", "method": {"name": "r²SCAN, from cells of slightly less and more volume with the shape and atoms relaxed, at 0 K", "program": "dft", "known_error": "In our tests of r²SCAN on three strongly magnetic metals, the net moment's fall with pressure was within 12% of the measured one in two of them, but three times too small in YFe₂, and in 29 crystals whose d ln m/d ln V was 1 or more, another meta-GGA found no magnetic order in half, and typically differed by a factor of two in the rest."}, "notes": ["The values leave out spin–orbit coupling.", "The remaining notes are on the crystal's structure and ground state.", "r²SCAN can give a metal moments that are too large, or that the real one lacks, and can choose the wrong order."], "caution": "The crystal's structure or ground state is in some doubt; see the notes after the results.", "structure": {"cell": {"a": 3.934, "c": 11.802}, "sites": [["Sc", "1a", 0, 0, 0], ["Mn", "2g", 0, 0, 0.3365], ["Pt", "1c", 0.5, 0.5, 0], ["Pt", "2e", 0, 0.5, 0.5], ["Pt", "2h", 0.5, 0.5, 0.3349], ["Pt", "4i", 0, 0.5, 0.1704]], "relaxed_in": "r²SCAN", "starting_structure": "a calculated one from the Alexandria database"}, "values": {"log_moment_slope_with_log_volume": 0.48, "hydrostatic_bulk_modulus_GPa": 223}, "ground_state": {"method": "r²SCAN", "program": "dft", "energy_above_hull_meV_per_atom": 5, "magnetic_order": "ferromagnetic", "kind_of_order_is_decided_in_this_method": false}, "notes_on_the_results": {"notes": ["With 2% less and more volume (steps of 0.02 in ln V), and the shape and atoms relaxed, in the same magnetic order, the pressure changes by +4.70 and −4.23 GPa, which is a bulk modulus of 223 GPa. Each 1% of volume changes a by 0.34% and c by 0.32%.", "The integral of the spin density's size, which is 0.85 μB per atom, changes by −0.96% when squeezed and by +0.96% when stretched, so d ln m/d ln V is 0.48. The net moment changes by −0.087 and +0.096 μB per formula unit.", "The remaining notes are on the crystal's structure and ground state.", "The magnetic order is undecided, since the lowest states are too close to rank with confidence."]}, "run_times": {"this_property": ["r²SCAN relaxation in a fixed cell, 5 runs (12 atoms, 486 k-points, spin-polarised): from 21 s (2 steps) to 27 s (3 steps) on 16 vCPUs (AMD EPYC), summing to 2.0 min."]}}